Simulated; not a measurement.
{"formula": "Sr2Zn2O2SeS", "space_group": "P3m1", "property": "point defect", "of": {"defect": "Fe on Zn's site", "site": ["Zn", "1c", "2/3", "1/3", 0.2643]}, "method": {"name": "r²SCAN supercell at one k-point, searched from several starting structures in PBEsol, relaxed in VASP, given its energies by single points in our DFT code, corrected for its size, and set against HSE06's band edges", "program": "VASP 6.6.1 for the supercells' structures, with our DFT code for their energies, our DFT code for the band edges and the permittivity, and pydefect 0.10.1 for the correction", "known_error": "Twenty-nine levels of Ti to Cu, nearly all in tetrahedral semiconductors, were 0.2 eV from measured ones on average, but both in gaps of over 3.5 eV were 0.8 too high; formation energies were 0.5 eV off for Schottky and Frenkel pairs, nearly all in halides, and a like calculation of neutral oxygen vacancies was 0.8 eV off. All those tests but the oxygen vacancies' had VASP's energies for the supercells, and not our DFT code's. The cells weren't relaxed again in our DFT code, which would usually change the energies only slightly. A capture's relaxation and emission peak are more sensitive to that."}, "notes": ["Where Fe has a partly filled d or f shell, its levels are less sure, since r²SCAN misplaces such a shell.", "The remaining notes are on the crystal's structure and ground state.", "The gap in r²SCAN is typically 20 to 30% too narrow, by our tests."], "caution": "Some of these results are doubtful; see the notes after them.", "values": {"host_band_gap_eV": 3.1, "stable_charges": [1, 0, -1], "transition_levels": [{"charges": "+1/0", "above_valence_band_eV": 1.22, "below_conduction_band_eV": 1.88}, {"charges": "0/-1", "above_valence_band_eV": 3.04, "below_conduction_band_eV": 0.06}], "formation_energy_with_fermi_level_at_valence_band_top_eV": {"+1": -0.75, "0": 0.47, "-1": 3.51}, "formation_energy_with_fermi_level_in_mid_gap_eV": 0.47, "growth_for_these_energies": {"favours_the_defect": "most", "chemical_potentials_from_elements_at_0_K_eV": {"Fe": 0.0, "Zn": -0.28}, "in_equilibrium_with": ["elemental Fe", "solid ZnO from the Materials Project", "solid SrZnOS from OQMD", "solid ZnS from the Materials Project", "solid Sr₂Fe₂O₅"]}, "unpaired_electrons": {"+1": 5, "0": 4, "-1": 3}, "capture_of_a_carrier": {"charge_before": 1, "captures": "electron", "zero_phonon_line_eV": 1.88, "relaxation_energy_eV": 0.54, "mean_phonon_energy_meV": 42, "huang_rhys_factor": null, "classical_barrier_to_nonradiative_capture_eV": null, "emission_peak_if_radiative_eV": 1.33, "emission_width_at_300_K_eV": 0.44}}, "structure": {"cell": {"a": 3.968, "c": 11.684}, "sites": [["Sr", "1a", 0, 0, 0], ["Sr", "1b", "1/3", "2/3", 0.4887], ["Zn", "1c", "2/3", "1/3", 0.2643], ["Zn", "1c", "2/3", "1/3", 0.7754], ["O", "1c", "2/3", "1/3", 0.4257], ["O", "1c", "2/3", "1/3", 0.9369], ["Se", "1a", 0, 0, 0.6931], ["S", "1b", "1/3", "2/3", 0.1945]], "relaxed_in": "r²SCAN", "starting_structure": "a calculated one from the Open Quantum Materials Database"}, "ground_state": {"method": "r²SCAN", "program": "our DFT code", "energy_above_hull_meV_per_atom": 3, "magnetic_order": "none"}, "notes_on_the_results": {"notes": ["Charges from +2 to −2 were calculated, in a supercell of 56 atoms whose images lie 10.5 Å apart. There, at one mean-value k-point, away from Γ, VASP relaxed 26 defect structures with PBEsol, and then, with r²SCAN, the best at each charge that the defect held. A relaxation stops, often at its first step in the second functional, once it is predicted to gain under 4 meV more in the first or 8 meV in the second, and that gain is counted. One that runs out of steps may have up to 50 meV left. The size correction (after Kumagai and Oba) uses a static permittivity of 9.2 to 10.9 by axis. Of two sites it is on the one that is lowest at a charge of 0, by 0.05 eV in PBEsol. Its other charges were started only there, and on another site its levels may differ.", "Aligned by the mean electrostatic potential, HSE06's valence-band top lies 0.39 eV below r²SCAN's, and its conduction-band bottom 0.18 eV above r²SCAN's, whose gap is 2.53 eV with the supercell's settings. Unless it is said below, a deep level stays put while those edges move, so its depth changes by that edge's shift.", "The formation energies and levels are from single points in our DFT code with r²SCAN, at the same k-point, on the structures that VASP relaxed: the perfect cell's and the defect's at charges of +2, +1, 0, −1 and −2. The elements' energies are our DFT code's too, as the chemical potentials are. The structures, the spins, the orbitals that decide which states count and the relaxation that follows a capture are VASP's. So are r²SCAN's own gap and band edges above.", "At a charge of 0, with four unpaired electrons and 92% of the atoms' spin on one Fe, it has 1 O at 1.83 Å and 3 S at 2.43 to 2.47 Å, where Zn had 1 O at 1.89 Å and 3 S at 2.43 Å. At a charge of −1, with three unpaired electrons and 94% of the atoms' spin on one Fe, it has 1 O at 1.93 Å and 3 S at 2.41 to 2.44 Å, where Zn had 1 O at 1.89 Å and 3 S at 2.43 Å. At a charge of +1, with five unpaired electrons and 83% of the atoms' spin on one Fe, it has 1 O at 1.80 Å and 3 S at 2.36 Å, where Zn had 1 O at 1.89 Å and 3 S at 2.43 Å.", "These energies put the crystal 3 meV per atom above its competing phases of other formulas, which is within the functional's error, so it is taken as level with them, which narrows the chemical potentials' range or fixes them.", "At a charge of +1 the defect can capture an electron from the conduction-band bottom, which frees 1.88 eV. The atoms then move, by 2.3 amu^½ Å in mass-weighted distance, and give 0.54 eV to phonons, so the emission peaks at 1.33 eV. Of that relaxation, 0.24 eV is the correction for the cell's size, mostly for the ions' polarisation beyond it. The motion and its forces are only those within the cell. By the forces that set off that motion, the phonons' mean energy is 42 meV. That makes the band 0.36 eV wide at half its height in the cold, and 0.44 eV at 300 K. The classical barrier to capture and the Huang–Rhys factor are too sensitive to the small forces that were left on the initial structure to be given. Any error in HSE06's gap passes into these energies. Stiff modes rule the phonons' mean energy, so a Huang–Rhys factor made from it would be a lower bound. This isn't the light of a transition within Fe's own d or f shells, which wasn't calculated. In our tests in GaN, this method's emission peaks were 0.15 to 0.9 eV too low.", "With the Fermi level at the valence-band top, the formation energy is 1.00 eV at a charge of +2 and 7.80 eV at −2. By these runs those charges are never stable, and in a larger cell the defect may not keep them.", "O₂ is taken as no richer than at 1000 K and 1 bar, and all else is at 0 K. With the Fermi level less than 0.75 eV above the valence-band top its energy is below zero, so it would form until it had pushed the Fermi level back.", "The level (0/−1) lies inside r²SCAN's own conduction band, and would leave the gap if it moved with that edge to HSE06's. The level (0/−1) lies so near the conduction-band bottom that the charge −1 may not be stable. An electron that might trap itself beside it wasn't sought. Only the nearest neighbours are listed, so longer bonds may be left out. HSE06 often makes so wide a gap too narrow, by a few tenths of an eV or, in the widest, by over 2 eV, so levels may lie further from one edge or both than is given, and one just inside the true gap may be missed. The edges' error also passes into the formation energies of charged states, and of those with a shallow or localised carrier."]}, "run_times": {"this_property": ["Our DFT code, r²SCAN single point (8 atoms, 72 k-points): 7 s on 4 vCPUs (AMD EPYC).", "Our DFT code, HSE06 single point (8 atoms, 72 k-points): 36 s on 16 vCPUs (AMD EPYC).", "Our DFT code, r²SCAN single point with band energies (8 atoms, 144 k-points, bands at 4 k-points): 7 s on 4 vCPUs (AMD EPYC).", "Our DFT code, r²SCAN DFPT Γ-point phonons, permittivity and Born charges with their ground state (8 atoms, 144 k-points, further k-points of its own for the field's response): 40 s on 16 vCPUs (AMD EPYC).", "pydefect, finite-size charge corrections, 29 runs: 2 to 3 s each on 4 vCPUs, summing to 71 s.", "Our DFT code, r²SCAN single point, 6 runs (56 atoms, 1 k-point): from 19 s (charged cell) to 2.5 min (spin-polarised, charged cell) on 4 vCPUs (Intel Xeon), summing to 7.6 min.", "Its runs, timed or not, include those on the perfect crystal, and any on an element, but not those behind its hull of competing phases."]}}